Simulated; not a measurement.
{"formula": "ErMo2Al4", "space_group": "I4/mmm", "property": "optical response and colour of a metal", "method": {"name": "r²SCAN", "program": "our DFT code", "known_error": "In our tests on 21 metals, its reflectance near 633 nm missed the measured one by 4 percentage points in the median, but by 19 to 28 in copper, TiN and AuAl₂, and in an earlier test by 38 in VN."}, "notes": ["The spectrum is that of independent particles, without local fields or spin–orbit coupling. The free electrons' damping isn't calculated, but taken as 0.1 eV. The transitions between bands are smeared by 0.1 eV, and their lifetimes, which would smooth peaks and dips, are left out.", "A reflectance is a flat surface's at normal incidence, and the colour is that of its mirror reflection in daylight. They and ε are means over polarisations. The film is free-standing and has that mean ε, and the sunlight is AM1.5G. The sphere is far smaller than the wavelength, and a value for a range is a mean over photon energy.", "The 4f electrons of Er are held in the core, so every transition from or to them is missing.", "The lowest plasmon is taken as the first energy at which ε₁ rises through zero with an ε₂ under 2, or under 5 if that zero is sharp. The strongest peak of energy loss can lie far higher. Over 8 eV ε₁ often grazes zero, so the plasmon can be many eV wide, and another zero could have counted. Its energy hasn't been tested against measurement.", "The remaining notes are on the crystal's structure and ground state.", "Er is calculated as trivalent, with its 4f electrons held in the core, so their moment and levels are left out. Its PAW file is pslibrary's, regenerated with an added f projector that was set by agreement with VASP."], "structure": {"cell": {"a": 6.69, "c": 5.324}, "sites": [["Er", "2a", 0, 0, 0], ["Mo", "4d", 0, 0.5, 0.25], ["Al", "8h", 0.3059, 0.3059, 0]], "relaxed_in": "r²SCAN", "starting_structure": "a calculated one from the Materials Project"}, "values": {"unscreened_plasma_energy_of_free_electrons_eV": 3.6, "least_unscreened_plasma_energy_over_polarisations_eV": 3.4, "polarisation_of_plasmon_and_onset": "none, as they are those of the mean ε", "lowest_plasmon_eV": 17.26, "interband_onset_eV": null, "reflectance_percent": {"450 nm": 46, "550 nm": 47, "633 nm": 53, "650 nm": 53}, "permittivity_at_633_nm": {"ε1": 0.73, "ε2": 19}, "interband_ε2": {"0.5 eV": 47, "0.75 eV": 42, "1 eV": 29, "1.25 eV": 24, "1.5 eV": 21, "2 eV": 18, "3 eV": 13, "5 eV": 14}, "colour_CIELAB": {"L*": 75, "a*": 4, "b*": 2, "C*": 5}, "sunlight_absorbed_by_an_opaque_piece_percent": 46, "daylight_through_a_10_nm_film_percent": 28, "width_of_hyperbolic_range_eV": 0.0, "absorption_of_a_small_sphere_in_water_um2_per_um3": {"400 to 700 nm": 15, "700 to 1350 nm": 5.7}, "mean_interband_ε2_from_800_to_2500_nm": 32}, "ground_state": {"method": "r²SCAN", "program": "our DFT code", "energy_above_hull_meV_per_atom": 3, "magnetic_order_without_4f_moments": "none"}, "notes_on_the_results": {"notes": ["The free electrons' plasma energy is 3.60 eV (3.7 across c and 3.4 along c). The mean ε₁ first rises through zero at 1.30 eV, but with an ε₂ of 23 that is too damped to count as a plasmon. The lowest zero that is sharp, or has little loss, is the plasmon at 17.26 eV.", "Up to 8 eV, the mean ε₂ of the transitions between bands has a local peak of 14 at 4.9 eV. It is already over 1 at 0.3 eV, the lowest energy that is looked at, so no onset is given. A clear window, in which it stays under 1 just above the plasmon, is looked for only where the plasmon lies under 5 eV.", "At 633 nm, by axis, ε is −2.7 + 20i across c and 7.6 + 18i along c. Depending on the polarisation, it reflects 56% across c and 47% along c, a contrast of 10 points by the unrounded values.", "The absorption of a small sphere of it in water has no strong, clear peak between 0.5 and 5 eV, but rises to 38 μm² per μm³ by 5 eV. The sphere's plasmon needs ε₁ near −3.5 and a small ε₂.", "From 0.71 eV to 1.44 eV, ε₁ is negative for one polarisation and positive for another, and that is the widest of several such stretches. But to count as hyperbolic it has to be larger in size than ε₂ in both, and no such range is 0.05 eV wide. Within that stretch it comes nearest at 0.97 eV, where ε is −15 + 36i across c and 10 + 25i along c."]}, "run_times": {"this_property": ["Our DFT code, r²SCAN single point with independent-particle optics (7 atoms, 8×8×8 k-mesh, 51 empty bands): 3.2 min on 4 vCPUs (AMD EPYC)."]}}